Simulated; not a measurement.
{"series": "H at one Zn vacancy (at Zn28, a vacancy of Zn) in a stack of amorphous HfO₂ on amorphous InGaZn₄O₇, by the number of passivating atoms", "what_changes": "the number of passivating atoms", "about": "These values are gathered from the members' own records, and the series may have further members that aren't given here. A pair of members is compared in the methods that have both. The methods disagree on it if two put it in opposite orders, each by more than any stated margin, and it's otherwise too close to tell if one is within that margin. Signs are counted likewise. A percentage is null where the mean size is within the margin. Agreement between methods doesn't show that they're right.", "quantities": [{"quantity": "the binding energy against the free atoms or radicals, in eV, with the Fermi level at mid-gap in amorphous InGaZn₄O₇", "methods_and_checks": ["Plane-wave PAW DFT, with waves that fade out about a cutoff of 510 eV and end at 561, the one k-point (¼, ¼, ¼) and 0.01 eV of Gaussian smearing. The meta-GGA r²SCAN and the screened hybrid HSE06 each relaxed all the atoms, at a fixed lattice. The learned potential PET-MAD proposed the forms. Each defect is in its lowest held charge, and a group such as OH is whole unless a note says otherwise. A layer's band edges are calculated apart, in the same functional on a k-mesh, and lined up by the potential at its inner atoms. They are the bulk material's, and lack a thin layer's confinement, though a monolayer's are those of the lone sheet. A crystal's have r²SCAN's shift from spin–orbit coupling, which nothing else has, and a glass's lie in the tails of its bands. Against 10 measured activation energies of H₂'s reaction with dangling bonds and of the H's loss, with zero-point terms, HSE06 was 0.35 eV off on average (16% of their size). That missed our marks, but beat predicting no change between like cases. The others' mean misses were: HISS 0.36 eV (17%), r²SCAN 0.39 eV (18%). At the Si and Ge of a channel, its barriers counted from H₂ in the gas were on average 0.33 eV too low (21%), and its energies to free an H atom 0.48 eV too high (18%). Some of the measured barriers count from H₂ dissolved in the oxide, which could move that first error by 0.1 eV (6%) either way. Those are all in Si, SiGe, SiC or SiO₂, and no other material's, passivant's or step's energy was checked. r²SCAN's anharmonic X–H stretches were on average 2.6% from 12 measured ones, some of them on free surfaces. That failed our check, as it did no better between like cases than predicting no change. Against 10 measured levels of dangling bonds at Si and SiC under SiO₂, HSE06 was 0.58 eV off on average (28% of the gap). That failed our check, as it did no better between like cases than predicting no change. On Si its +1/0 levels were on average 0.31 eV too low (28%), and its 0/−1 levels 0.13 eV too high (12%). On SiC those of a C adatom over a second-layer C, which may not be the measured centre, were 2.01 eV too high (62%). Against 46 measured levels of main-group defects in bulk crystals, placed in the middle of such stacks' channels, HSE06 gave a value for 43, and was 0.13 eV off on average (7% of the gap). That missed our marks, but beat predicting no change between like cases. Against 24 measured levels of transition metals placed likewise, HSE06 was 0.18 eV off on average (13% of the gap). That passed our check. Against 9 measured levels in insulators, which are less surely assigned, HSE06 gave a value for 7, and was 0.54 eV off on average (8% of the insulator's calculated gap), mostly too low. That missed our marks, but beat predicting no change between like cases. Against 36 measured valence offsets at insulators, HSE06 was 0.73 eV off on average (36% of their size), mostly too low. That missed our marks, but beat predicting no change between like cases. HSE06's isotropic hyperfine couplings were a median of 22% from 9 measured ones. That missed our marks, but beat predicting no change between like cases."], "members": [{"member": "H", "note": "At mid-gap HSE06 has the charge +2 when bare, and +2 with the passivant. In HSE06's charge +3 the passivant has left the defect's own atoms, and bonds to O124. In HSE06's charge +2 the passivant has left the defect's own atoms, and bonds to O92. In HSE06's charge +1 the passivant has left the defect's own atoms, and bonds to O92. In HSE06's charge −1 the passivant has left the defect's own atoms, and bonds to O241. Bare: In HSE06's charge +2, +1 and 0 a neighbouring O has moved into the vacant site and left its own, which makes another defect. So a level between such a charge and another joins two different defects. Bare: In HSE06 these atoms have left their sites in the clean stack, by up to 2.2 Å: in charge +2 and +1, O83; in charge 0, In21 and O83; in charge −2, In21 and O240. The energies and levels of such a charge include that rearrangement. Bare: In HSE06's charge +2, +1 and 0 the stack has rebonded well beyond the defect, and an atom over 5 Å away has moved by over 1 Å. Its energy and levels include that rearrangement. With the passivant: In HSE06's charge +3, +2 and +1 a neighbouring O has moved into the vacant site and left its own, which makes another defect. So a level between such a charge and another joins two different defects. With the passivant: In HSE06 these atoms have left their sites in the clean stack, by up to 2.2 Å: in charge +3, O83; in charge +2, O83 and O240; in charge +1, In21 and O83; in charge −1, In21 and O240. The energies and levels of such a charge include that rearrangement. With the passivant: In HSE06's charge +3 and −1 the stack has rebonded well beyond the defect, and an atom over 5 Å away has moved by over 1 Å. Its energy and levels include that rearrangement.", "HSE06": 4.31, "HISS": 4.36}, {"member": "2 H", "note": "At mid-gap HSE06 has the charge +1 when bare, and +3 with the passivant. In HSE06's charge +4 the passivant has left the defect's own atoms, and bonds to O92 and O236. In HSE06's charge +3 the passivant has left the defect's own atoms, and bonds to O92 and O236. In HSE06's charge +2 the passivant has left the defect's own atoms, and bonds to O92 and O236. This site's other passivants may count from the higher form, so their energies needn't compare with these. Bare: In HSE06's charge +2, +1 and 0 a neighbouring O has moved into the vacant site and left its own, which makes another defect. So a level between such a charge and another joins two different defects. Bare: In HSE06 these atoms have left their sites in the clean stack, by up to 2.2 Å: in charge +2, O83 and O240; in charge +1, O83; in charge 0, In21 and O83; in charge −2, In21 and O240. The energies and levels of such a charge include that rearrangement. Bare: In HSE06's charge +2, +1 and 0 the stack has rebonded well beyond the defect, and an atom over 5 Å away has moved by over 1 Å. Its energy and levels include that rearrangement. With the passivant: In HSE06's charge +4, +3 and +2 a neighbouring O has moved into the vacant site and left its own, which makes another defect. So a level between such a charge and another joins two different defects. With the passivant: In HSE06 these atoms have left their sites in the clean stack, by up to 1.8 Å: in charge +4, +3 and +2, O83. The energies and levels of such a charge include that rearrangement.", "HSE06": 8.36, "HISS": 8.66, "r²SCAN": 8.31}]}, {"quantity": "the energy that passivation takes up, in eV, with atoms exchanged with their elements and the Fermi level at mid-gap in amorphous InGaZn₄O₇", "methods_and_checks": ["Plane-wave PAW DFT, with waves that fade out about a cutoff of 510 eV and end at 561, the one k-point (¼, ¼, ¼) and 0.01 eV of Gaussian smearing. The meta-GGA r²SCAN and the screened hybrid HSE06 each relaxed all the atoms, at a fixed lattice. The learned potential PET-MAD proposed the forms. Each defect is in its lowest held charge, and a group such as OH is whole unless a note says otherwise. A layer's band edges are calculated apart, in the same functional on a k-mesh, and lined up by the potential at its inner atoms. They are the bulk material's, and lack a thin layer's confinement, though a monolayer's are those of the lone sheet. A crystal's have r²SCAN's shift from spin–orbit coupling, which nothing else has, and a glass's lie in the tails of its bands. Against 10 measured activation energies of H₂'s reaction with dangling bonds and of the H's loss, with zero-point terms, HSE06 was 0.35 eV off on average (16% of their size). That missed our marks, but beat predicting no change between like cases. The others' mean misses were: HISS 0.36 eV (17%), r²SCAN 0.39 eV (18%). At the Si and Ge of a channel, its barriers counted from H₂ in the gas were on average 0.33 eV too low (21%), and its energies to free an H atom 0.48 eV too high (18%). Some of the measured barriers count from H₂ dissolved in the oxide, which could move that first error by 0.1 eV (6%) either way. Those are all in Si, SiGe, SiC or SiO₂, and no other material's, passivant's or step's energy was checked. r²SCAN's anharmonic X–H stretches were on average 2.6% from 12 measured ones, some of them on free surfaces. That failed our check, as it did no better between like cases than predicting no change. Against 10 measured levels of dangling bonds at Si and SiC under SiO₂, HSE06 was 0.58 eV off on average (28% of the gap). That failed our check, as it did no better between like cases than predicting no change. On Si its +1/0 levels were on average 0.31 eV too low (28%), and its 0/−1 levels 0.13 eV too high (12%). On SiC those of a C adatom over a second-layer C, which may not be the measured centre, were 2.01 eV too high (62%). Against 46 measured levels of main-group defects in bulk crystals, placed in the middle of such stacks' channels, HSE06 gave a value for 43, and was 0.13 eV off on average (7% of the gap). That missed our marks, but beat predicting no change between like cases. Against 24 measured levels of transition metals placed likewise, HSE06 was 0.18 eV off on average (13% of the gap). That passed our check. Against 9 measured levels in insulators, which are less surely assigned, HSE06 gave a value for 7, and was 0.54 eV off on average (8% of the insulator's calculated gap), mostly too low. That missed our marks, but beat predicting no change between like cases. Against 36 measured valence offsets at insulators, HSE06 was 0.73 eV off on average (36% of their size), mostly too low. That missed our marks, but beat predicting no change between like cases. HSE06's isotropic hyperfine couplings were a median of 22% from 9 measured ones. That missed our marks, but beat predicting no change between like cases."], "members": [{"member": "H", "note": "At mid-gap HSE06 has the charge +2 when bare, and +2 with the passivant. In HSE06's charge +3 the passivant has left the defect's own atoms, and bonds to O124. In HSE06's charge +2 the passivant has left the defect's own atoms, and bonds to O92. In HSE06's charge +1 the passivant has left the defect's own atoms, and bonds to O92. In HSE06's charge −1 the passivant has left the defect's own atoms, and bonds to O241. Bare: In HSE06's charge +2, +1 and 0 a neighbouring O has moved into the vacant site and left its own, which makes another defect. So a level between such a charge and another joins two different defects. Bare: In HSE06 these atoms have left their sites in the clean stack, by up to 2.2 Å: in charge +2 and +1, O83; in charge 0, In21 and O83; in charge −2, In21 and O240. The energies and levels of such a charge include that rearrangement. Bare: In HSE06's charge +2, +1 and 0 the stack has rebonded well beyond the defect, and an atom over 5 Å away has moved by over 1 Å. Its energy and levels include that rearrangement. With the passivant: In HSE06's charge +3, +2 and +1 a neighbouring O has moved into the vacant site and left its own, which makes another defect. So a level between such a charge and another joins two different defects. With the passivant: In HSE06 these atoms have left their sites in the clean stack, by up to 2.2 Å: in charge +3, O83; in charge +2, O83 and O240; in charge +1, In21 and O83; in charge −1, In21 and O240. The energies and levels of such a charge include that rearrangement. With the passivant: In HSE06's charge +3 and −1 the stack has rebonded well beyond the defect, and an atom over 5 Å away has moved by over 1 Å. Its energy and levels include that rearrangement.", "HSE06": -2.05, "HISS": -2.09}, {"member": "2 H", "note": "At mid-gap HSE06 has the charge +1 when bare, and +3 with the passivant. In HSE06's charge +4 the passivant has left the defect's own atoms, and bonds to O92 and O236. In HSE06's charge +3 the passivant has left the defect's own atoms, and bonds to O92 and O236. In HSE06's charge +2 the passivant has left the defect's own atoms, and bonds to O92 and O236. This site's other passivants may count from the higher form, so their energies needn't compare with these. Bare: In HSE06's charge +2, +1 and 0 a neighbouring O has moved into the vacant site and left its own, which makes another defect. So a level between such a charge and another joins two different defects. Bare: In HSE06 these atoms have left their sites in the clean stack, by up to 2.2 Å: in charge +2, O83 and O240; in charge +1, O83; in charge 0, In21 and O83; in charge −2, In21 and O240. The energies and levels of such a charge include that rearrangement. Bare: In HSE06's charge +2, +1 and 0 the stack has rebonded well beyond the defect, and an atom over 5 Å away has moved by over 1 Å. Its energy and levels include that rearrangement. With the passivant: In HSE06's charge +4, +3 and +2 a neighbouring O has moved into the vacant site and left its own, which makes another defect. So a level between such a charge and another joins two different defects. With the passivant: In HSE06 these atoms have left their sites in the clean stack, by up to 1.8 Å: in charge +4, +3 and +2, O83. The energies and levels of such a charge include that rearrangement.", "HSE06": -3.83, "r²SCAN": -3.65}]}, {"quantity": "the level +3/+2 with the passivant, in eV over the valence edge of amorphous InGaZn₄O₇", "methods_and_checks": ["Plane-wave PAW DFT, with waves that fade out about a cutoff of 510 eV and end at 561, the one k-point (¼, ¼, ¼) and 0.01 eV of Gaussian smearing. The meta-GGA r²SCAN and the screened hybrid HSE06 each relaxed all the atoms, at a fixed lattice. The learned potential PET-MAD proposed the forms. Each defect is in its lowest held charge, and a group such as OH is whole unless a note says otherwise. A layer's band edges are calculated apart, in the same functional on a k-mesh, and lined up by the potential at its inner atoms. They are the bulk material's, and lack a thin layer's confinement, though a monolayer's are those of the lone sheet. A crystal's have r²SCAN's shift from spin–orbit coupling, which nothing else has, and a glass's lie in the tails of its bands. Against 10 measured activation energies of H₂'s reaction with dangling bonds and of the H's loss, with zero-point terms, HSE06 was 0.35 eV off on average (16% of their size). That missed our marks, but beat predicting no change between like cases. The others' mean misses were: HISS 0.36 eV (17%), r²SCAN 0.39 eV (18%). At the Si and Ge of a channel, its barriers counted from H₂ in the gas were on average 0.33 eV too low (21%), and its energies to free an H atom 0.48 eV too high (18%). Some of the measured barriers count from H₂ dissolved in the oxide, which could move that first error by 0.1 eV (6%) either way. Those are all in Si, SiGe, SiC or SiO₂, and no other material's, passivant's or step's energy was checked. r²SCAN's anharmonic X–H stretches were on average 2.6% from 12 measured ones, some of them on free surfaces. That failed our check, as it did no better between like cases than predicting no change. Against 10 measured levels of dangling bonds at Si and SiC under SiO₂, HSE06 was 0.58 eV off on average (28% of the gap). That failed our check, as it did no better between like cases than predicting no change. On Si its +1/0 levels were on average 0.31 eV too low (28%), and its 0/−1 levels 0.13 eV too high (12%). On SiC those of a C adatom over a second-layer C, which may not be the measured centre, were 2.01 eV too high (62%). Against 46 measured levels of main-group defects in bulk crystals, placed in the middle of such stacks' channels, HSE06 gave a value for 43, and was 0.13 eV off on average (7% of the gap). That missed our marks, but beat predicting no change between like cases. Against 24 measured levels of transition metals placed likewise, HSE06 was 0.18 eV off on average (13% of the gap). That passed our check. Against 9 measured levels in insulators, which are less surely assigned, HSE06 gave a value for 7, and was 0.54 eV off on average (8% of the insulator's calculated gap), mostly too low. That missed our marks, but beat predicting no change between like cases. Against 36 measured valence offsets at insulators, HSE06 was 0.73 eV off on average (36% of their size), mostly too low. That missed our marks, but beat predicting no change between like cases. HSE06's isotropic hyperfine couplings were a median of 22% from 9 measured ones. That missed our marks, but beat predicting no change between like cases."], "members": [{"member": "H", "note": "In HSE06's charge +3 the passivant has left the defect's own atoms, and bonds to O124. In HSE06's charge +2 the passivant has left the defect's own atoms, and bonds to O92. In HSE06's charge +1 the passivant has left the defect's own atoms, and bonds to O92. In HSE06's charge −1 the passivant has left the defect's own atoms, and bonds to O241. Bare: In HSE06's charge +2, +1 and 0 a neighbouring O has moved into the vacant site and left its own, which makes another defect. So a level between such a charge and another joins two different defects. Bare: In HSE06 these atoms have left their sites in the clean stack, by up to 2.2 Å: in charge +2 and +1, O83; in charge 0, In21 and O83; in charge −2, In21 and O240. The energies and levels of such a charge include that rearrangement. Bare: In HSE06's charge +2, +1 and 0 the stack has rebonded well beyond the defect, and an atom over 5 Å away has moved by over 1 Å. Its energy and levels include that rearrangement. With the passivant: In HSE06's charge +3, +2 and +1 a neighbouring O has moved into the vacant site and left its own, which makes another defect. So a level between such a charge and another joins two different defects. With the passivant: In HSE06 these atoms have left their sites in the clean stack, by up to 2.2 Å: in charge +3, O83; in charge +2, O83 and O240; in charge +1, In21 and O83; in charge −1, In21 and O240. The energies and levels of such a charge include that rearrangement. With the passivant: In HSE06's charge +3 and −1 the stack has rebonded well beyond the defect, and an atom over 5 Å away has moved by over 1 Å. Its energy and levels include that rearrangement."}, {"member": "2 H", "note": "In HSE06 these two charges are never the lowest together. In HSE06's charge +4 the passivant has left the defect's own atoms, and bonds to O92 and O236. In HSE06's charge +3 the passivant has left the defect's own atoms, and bonds to O92 and O236. In HSE06's charge +2 the passivant has left the defect's own atoms, and bonds to O92 and O236. This site's other passivants may count from the higher form, so their energies needn't compare with these. Bare: In HSE06's charge +2, +1 and 0 a neighbouring O has moved into the vacant site and left its own, which makes another defect. So a level between such a charge and another joins two different defects. Bare: In HSE06 these atoms have left their sites in the clean stack, by up to 2.2 Å: in charge +2, O83 and O240; in charge +1, O83; in charge 0, In21 and O83; in charge −2, In21 and O240. The energies and levels of such a charge include that rearrangement. Bare: In HSE06's charge +2, +1 and 0 the stack has rebonded well beyond the defect, and an atom over 5 Å away has moved by over 1 Å. Its energy and levels include that rearrangement. With the passivant: In HSE06's charge +4, +3 and +2 a neighbouring O has moved into the vacant site and left its own, which makes another defect. So a level between such a charge and another joins two different defects. With the passivant: In HSE06 these atoms have left their sites in the clean stack, by up to 1.8 Å: in charge +4, +3 and +2, O83. The energies and levels of such a charge include that rearrangement.", "HSE06": 1.32, "HISS": 1.8, "TASK": 0.39, "r²SCAN": 0.39}]}]}